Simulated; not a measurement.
{"formula": "LaZr3F15", "space_group": "R3m", "property": "Seebeck coefficient against doping and temperature", "of": {"carriers": "electrons"}, "method": {"name": "Boltzmann equation at a constant relaxation time, on r²SCAN's bands with spin–orbit coupling", "program": "The DFT code and BoltzTraP2 26.3.1", "known_error": "In our only tests with gaps over 1 eV in r²SCAN, on three oxides and TiCoSb, whose gaps reach 2.2 eV, it fell short of all 14 measured coefficients, typically by a third."}, "notes": ["BoltzTraP2 interpolated the bands from 26 k-points that symmetry leaves distinct, and misses further points near the edges by about 2 meV.", "Each mass is that of one parabolic band with as many electrons and the same conductivity or Seebeck coefficient.", "The values without an axis are for grains of all orientations side by side.", "While one sign of carrier conducts, the coefficient depends on how the relaxation time changes with energy, and not on its length. The second set of values has scattering in proportion to the density of states, which in doped crystals missed measurements by more, nearly always falling short, and sometimes had the wrong sign.", "Doping only moves the Fermi level in the static crystal's bands, which is crude at 10²¹ per cm³. Phonon drag and polarons are left out, and whether the crystal can be so doped or so heated isn't calculated.", "The remaining notes are on the crystal's structure and ground state.", "The gap of a halide in r²SCAN is typically 25 to 35% too narrow, by our tests."], "caution": "Some of these results are doubtful; see the notes after them.", "structure": {"cell": {"a": 12.407, "c": 6.213}, "sites": [["La", "3a", 0, 0, 0.0217], ["Zr", "9b", 0.1442, 0.8558, 0.5161], ["F", "9b", 0.0741, 0.9259, 0.3107], ["F", "9b", 0.0801, 0.9199, 0.755], ["F", "9b", 0.2189, 0.7811, 0.7028], ["F", "18c", 0.0802, 0.3746, 0.2954]], "relaxed_in": "r²SCAN", "starting_structure": "a calculated one from the Open Quantum Materials Database"}, "values": {"net_doping_per_cm3": [1e+18, 1e+19, 1e+20, 1e+21], "seebeck_coefficient_microvolt_per_K": {"300 K": [-790, -592, -393, -194], "600 K": [-833, -635, -436, -236], "900 K": [-862, -663, -465, -265]}, "seebeck_coefficient_with_scattering_by_density_of_states_microvolt_per_K": {"300 K": [-769, -570, -372, -177], "600 K": [-832, -633, -435, -237], "900 K": [-864, -666, -467, -269]}, "seebeck_coefficient_by_axis_microvolt_per_K": {"a": {"300 K": [-790, -592, -393, -193], "600 K": [-829, -631, -432, -232], "900 K": [-854, -655, -457, -257]}, "c": {"300 K": [-790, -592, -393, -194], "600 K": [-843, -644, -446, -247], "900 K": [-878, -680, -482, -284]}}, "conductivity_over_relaxation_time_1e18_per_ohm_m_s": {"300 K": [0.0015, 0.015, 0.15, 1.3], "600 K": [0.00082, 0.0082, 0.081, 0.76], "900 K": [0.00057, 0.0057, 0.057, 0.54]}, "conductivity_over_relaxation_time_by_axis_1e18_per_ohm_m_s": {"a": {"300 K": [0.0016, 0.016, 0.16, 1.4], "600 K": [0.00086, 0.0086, 0.086, 0.8], "900 K": [0.00058, 0.0058, 0.058, 0.55]}, "c": {"300 K": [0.0013, 0.013, 0.13, 1.1], "600 K": [0.00073, 0.0073, 0.072, 0.68], "900 K": [0.00054, 0.0054, 0.053, 0.51]}}, "fermi_level_above_the_conduction_band_bottom_eV": {"300 K": [-0.2, -0.14, -0.08, -0.02], "600 K": [-0.44, -0.32, -0.2, -0.08], "900 K": [-0.69, -0.51, -0.33, -0.15]}, "conductivity_mass_in_electron_masses": {"300 K": [19, 19, 19, 21], "600 K": [34, 34, 35, 37], "900 K": [50, 50, 50, 52]}, "seebeck_mass_in_electron_masses": {"300 K": [9.9, 9.9, 9.9, 9.1], "600 K": [7.0, 6.9, 6.9, 6.5], "900 K": [5.8, 5.8, 5.7, 5.5]}, "highest_power_factor_over_relaxation_time_1e10_W_per_m_K2_s": {"300 K": 5.0, "600 K": 4.2, "900 K": 3.8}, "doping_at_that_power_factor_per_cm3": {"300 K": 1e+21, "600 K": 1e+21, "900 K": 1e+21}, "seebeck_coefficient_at_that_power_factor_microvolt_per_K": {"300 K": -197, "600 K": -236, "900 K": -265}, "gap_of_these_bands_eV": 6.68}, "ground_state": {"method": "r²SCAN", "program": "dft", "energy_above_hull_meV_per_atom": 23, "magnetic_order": "none"}, "notes_on_the_results": {"notes": ["The electrons are so heavy that they may hop rather than move in bands, which the calculation assumes.", "The bands have a gap of 6.68 eV, against a gap of 6.70 eV without spin–orbit coupling. r²SCAN puts empty f bands too low and filled ones too high, so these results would be unreliable if the narrow f bands of La lay near a band edge, which this calculation doesn't tell.", "Within 0.3 eV of their bottom, the conduction bands have minima at the zone-boundary point k = (0.5, 0, 0.5) (one valley, in one spin–orbit branch), at the zone-boundary point k = (0.5, 0, 0.5) (3 valleys, in one spin–orbit branch), at the zone-boundary point k = (0, 1, 0.5) (one valley, 0.04 eV higher), at Γ (one valley, in one spin–orbit branch, 0.09 eV higher) and further off at other points. Here k is in the reciprocal axes of the conventional cell. Valleys with a barrier of under 15 meV between them count as one. Where the coupling parts the spins, a valley that is named for a point may lie beside it.", "The highest power factor is sought among the dopings of 10¹⁷ to 10²¹ per cm³ that give the coefficient the carriers' own sign, and leave the Fermi level within 0.5 eV of the gap. At 600 and 900 K it is still rising at one of those limits."]}, "run_times": {"this_property": ["r²SCAN+SOC single point with band energies, 2 runs (19 atoms, 54 k-points): 18 s (bands at 40 k-points) and 44 s (bands at 26 k-points) on 16 vCPUs.", "BoltzTraP2, band interpolation and Boltzmann transport (19 atoms, 60 bands, 26 irreducible k-points): 13 s on 4 vCPUs (AMD EPYC).", "BoltzTraP2, band interpolation and search for valleys (19 atoms, 60 bands, 26 irreducible k-points): 3 s on 4 vCPUs (AMD EPYC).", "Together these used 18 vCPU-minutes."]}}